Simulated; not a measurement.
{"formula": "NbSbO4", "space_group": "Pna2_1", "property": "the electronic and static permittivities, Born charges and optical vibrations at Γ", "method": {"name": "a repeat of the dielectric response, starting from the crystal as relaxed in r²SCAN", "program": "VASP 6.6.1", "the_first_calculation_was_run_in": "r²SCAN", "as_run": ["The repeat took the electronic permittivity from our DFT code, so it doesn't test that."], "by_quantity": ["static permittivity: r²SCAN; with our DFT code's ε∞"], "the_first_calculation_in_general": "Perturbation theory gives the electronic permittivity and, except in most magnets, the Born charges. Where it can't take the ground state's functional, another stands in. Harmonic vibrations give the ions' part. Against measurements, r²SCAN's electronic permittivity was typically 5% off (HSE06's 2%), at worst 31% high or 66% low, and the top frequency 3%. Across 120 crystals, r²SCAN's static permittivity was typically 4% off below 20, and 21% above. Our DFT code gives the electrons' response and force constants. A repeat uses VASP. Our own scripts take slopes where runs give only forces or Berry phases, impose symmetry and sum rules, find the modes, and apply Gonze and Lee's formulas."}, "notes": ["The repeat took the electronic permittivity from our DFT code, so it doesn't test that."], "values": {"static_permittivity": "62.6 (with our DFT code's ε∞)", "lowest_optical_vibration_at_Γ_in_cm⁻¹": 46, "highest_vibration_at_Γ_without_the_longitudinal_shift_in_cm⁻¹": 900, "highest_vibration_at_Γ_with_the_longitudinal_shift_in_cm⁻¹": 908}, "structure": {"cell": {"a": 5.567, "b": 4.93, "c": 11.915}, "sites": [["Nb", "4a", 0.1066, 0.014, 0], ["Sb", "4a", 0.0405, 0.4521, 0.253], ["O", "4a", 0.0768, 0.7025, 0.4361], ["O", "4a", 0.138, 0.2188, 0.5373], ["O", "4a", 0.1474, 0.8343, 0.8359], ["O", "4a", 0.1729, 0.1667, 0.1462]], "relaxed_in": "r²SCAN", "starting_structure": "a measured one from the Crystallography Open Database"}, "notes_on_the_results": {"notes": ["The electronic permittivity wasn't repeated. The second code's response to finite fields didn't converge.", "VASP calculated the Born charges from Berry phases, and the vibrations at Γ from displacements, in r²SCAN, for the crystal as our DFT code relaxed it.", "Born charges in e, as means over directions: Nb +7.49 (principal values +6.61, +7.61 and +8.24), Sb +4.27 (principal values +3.24, +4.19 and +5.37), O1 −3.16 (principal values −5.60, −2.68 and −1.19), O2 −3.02 (principal values −6.23, −1.49 and −1.34), O3 −2.59 (principal values −3.66, −3.09 and −1.03), O4 −2.98 (principal values −5.35, −2.56 and −1.04).", "Optical vibrations at Γ, without the longitudinal shift, run from 46 to 900 cm⁻¹, and number 69. The lowest one's kinetic energy is 63% Sb, 20% O and 16% Nb, and the highest one's 98% O. With our DFT code's electronic permittivity, the highest frequency with the field of a long polar wave is 908 cm⁻¹.", "With our DFT code's electronic part, whose mean is 5.63, VASP's charges and vibrations give a static permittivity of 27.9 along a, 38.5 along b and 121 along c, with a mean of 62.6. The polar vibrations' mean frequency, weighted by what each adds and taken over inverse squares, is 69 cm⁻¹."]}, "run_times": {"this_calculation": ["VASP, r²SCAN finite-field permittivity and Born charges with their ground state, with its SCF unconverged (24 atoms, 40 k-points): 9.2 h on 16 vCPUs (AMD EPYC).", "VASP, r²SCAN single point with Berry-phase polarisation, 37 runs (24 atoms, 40 k-points): 5.3 to 11 min each on 16 vCPUs, summing to 4.1 h.", "VASP, r²SCAN forces in one displaced cell for Γ phonons, 36 runs (24 atoms, 120 k-points): 12 to 36 min each on 16 vCPUs, summing to 11 h.", "Together these used 394 vCPU-hours."]}}